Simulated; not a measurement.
{"formula": "Pb2CuO2Cl2", "space_group": "I4/mmm", "property": "magnetic ground state among collinear orders", "method": {"name": "r²SCAN+U+rVV10 (U = 3 eV on Cu)", "program": "dft", "known_error": "It can choose the wrong order, or give one to a crystal that really has none, and on three antiferromagnets of divalent Cu in our tests, r²SCAN with a U made the strongest coupling 1.3 to 1.9 times the measured one. Its competing phases and elements may have used any of our builds. Put on one zero, their energies agreed within 0.13 meV per atom in nine of ten, but about one magnetic run in fifty ended in another state."}, "notes": ["The moments are spins alone, and a site's is that within a sphere whose radius is about 0.4 of its atom's shortest bond.", "The values with spin–orbit coupling rest on a further run, with no atom moved and the spins started along c. All the others leave it out.", "In our tests on ten oxides and oxychlorides of divalent Cu, the gap in r²SCAN with a U missed measured ones by 0.4 eV on average, and was from 1.0 too narrow to 0.4 too wide.", "Where Cu is beyond divalent, the gap and the moments can be false: r²SCAN with a U gave both to LaCuO₃, whose films are paramagnetic metals (Wang et al., arXiv:2504.07369, 2025)."], "caution": "Some of these results are doubtful; see the notes after them.", "values": {"magnetic_order": "antiferromagnetic", "kind_of_order_is_decided_in_this_method": true, "net_moment_μB_per_formula_unit": 0.0, "site_moments_μB": {"Cu": [0.61, -0.61]}, "with_spin_orbit": {"sizes_of_spin_moments_μB": {"Cu": 0.61}}, "without_it_on_the_same_k_points": {"sizes_of_spin_moments_μB": {"Cu": 0.61}}, "list_of_orders": [{"order": "the ground state's order (spins opposed in all of the Cu–Cu pairs at 3.98 Å and half at 8.40 Å)", "energy_meV_per_magnetic_atom": -167}, {"order": "spins opposed in half of the Cu–Cu pairs at 3.98 Å and half at 8.40 Å", "energy_meV_per_magnetic_atom": -87}, {"order": "parallel spins", "energy_meV_per_magnetic_atom": 0}, {"order": "spins opposed in none of the Cu–Cu pairs at 3.98 Å and all at 8.40 Å", "energy_meV_per_magnetic_atom": 0.0}]}, "structure": {"cell": {"a": 3.976, "c": 15.868}, "sites": [["Pb", "4e", 0, 0, 0.393], ["Cu", "2a", 0, 0, 0], ["O", "4c", 0, 0.5, 0], ["Cl", "4e", 0, 0, 0.1796]], "relaxed_in": "r²SCAN+U+rVV10 (U = 3 eV on Cu)", "starting_structure": "a calculated one from the Materials Project"}, "ground_state": {"method": "r²SCAN+U+rVV10", "program": "dft", "energy_above_hull_meV_per_atom": 32}, "notes_on_the_results": {"notes": ["By their coarse meshes of k-points, the list's energies can be several meV off.", "Spins are opposed in all of the Cu–Cu pairs at 3.98 Å and in none at 5.62 Å. The spins form alternating (110) layers, 2.8 Å apart. The pairs that O bridges at over 140° are Cu–O–Cu at 3.98 Å (180°), all opposed.", "This is the lowest state found from five collinear starts. The list's distances and energies, per Cu, are from rougher runs with fewer k-points, on the structure relaxed from parallel spins. With the two compared states relaxed and with the full k-points, this state lies 169 meV per Cu below parallel spins. The list leaves out the state without moments, which lies at +91. In the list, the states at 0 and 0.0 are metals.", "The electrons with a U may settle in several states, and this is the lowest that a search found in this cell."]}}